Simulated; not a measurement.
{"formula": "HoNiGa", "space_group": "Pnma", "property": "orbital make-up of the electronic states", "method": {"name": "r²SCAN, with Löwdin's projections of the states", "program": "our DFT code", "known_error": "In our tests on 61 crystals, our DFT code and VASP agreed within 0.05 eV on a centre and 1 point on a share nine times in ten, but another choice of orbitals often changes a share by 10 to 60% of itself, and typically moves a centre by 0.1 eV, or by 0.3 for an early metal's d and 0.7 for a metal's p."}, "notes": ["Our DFT code projects the states on free atoms' orbitals, made orthogonal by Löwdin's method, and our own script averages over energy, so counts and shares are approximate.", "A shell's centre is the mean energy of the middle 80% of its filled states, over all its element's atoms, and its marks are the means around their 10% and 90% points. Its count includes its share of the bonds, so a formally empty shell has one too.", "Energies are from the Fermi level, and states are counted down to −12 eV, or −17 for Ho 5d, Ga 4s and Ga 4p. A shell may have gaps between its marks, so its centre is a mean and needn't be a level. Weight in a distant band can pull a mark far out, and the centre too.", "Densities of states are of both spins, and are converged to about 5%, except beside narrow peaks and in dips. Those at the Fermi level are averaged over about 0.1 eV, so beside a steep edge they take in its tail.", "The rest of the states lies in shells that aren't named, such as most elements' outer s, or in no orbital, as between the atoms. Most metals' empty p shells aren't projected on, so their neighbours' counts and shares take in part of that weight.", "The d shell of Ho is wide enough to take in part of the neighbours' states, so its weight in the filled states and at the Fermi level can be too high.", "The remaining notes are on the crystal's structure and ground state.", "Ho is calculated as trivalent, with its 4f electrons held in the core, so their moment and levels are left out. Its PAW file is pslibrary's, regenerated with an added f projector that was set by agreement with VASP."], "caution": "The crystal's structure or ground state is in some doubt; see the notes after the results.", "values": {"filled_shells": {"Ho 5d": {"electrons_per_atom": 2.2, "centre_eV": -2.49, "lower_mark_eV": -6.4, "upper_mark_eV": -0.4}, "Ni 3d": {"electrons_per_atom": 8.8, "centre_eV": -1.89, "lower_mark_eV": -2.8, "upper_mark_eV": -1.1}, "Ga 4s": {"electrons_per_atom": 1.2, "centre_eV": -6.73, "lower_mark_eV": -8.3, "upper_mark_eV": -3.0}, "Ga 4p": {"electrons_per_atom": 2.4, "centre_eV": -2.48, "lower_mark_eV": -5.1, "upper_mark_eV": -0.4}}, "states_at_the_fermi_level_per_eV_per_atom": 0.56, "mean_states_per_eV_per_atom_in_ranges_from_the_fermi_level": {"−1.5 to 0 eV": 0.73, "−0.3 to 0 eV": 0.55, "0 to 0.3 eV": 0.63, "0 to 1.5 eV": 0.58}, "shares_at_the_fermi_level_percent": {"Ho 5d": 33, "Ga 4p": 33, "Ni 3d": 24, "Ga 4s": 2, "the rest": 9}, "states_at_the_fermi_level_per_eV_per_atom_of_its_element": {"Ho 5d": 0.55, "Ni 3d": 0.4, "Ga 4s": 0.034, "Ga 4p": 0.55}}, "structure": {"cell": {"a": 6.794, "b": 4.254, "c": 7.221}, "sites": [["Ho", "4c", 0.0182, 0.25, 0.1966], ["Ni", "4c", 0.292, 0.25, 0.9067], ["Ga", "4c", 0.1774, 0.25, 0.579]], "relaxed_in": "r²SCAN", "starting_structure": "a measured one from the Crystallography Open Database"}, "ground_state": {"method": "r²SCAN", "program": "our DFT code", "energy_above_hull_meV_per_atom": 0, "magnetic_order_without_4f_moments": "none"}, "notes_on_the_results": {"notes": ["Within 1.5 eV of the Fermi level the density of states, per eV and atom and averaged over about 0.1 eV, is highest (1.85) at the lower end of that range. Within 1.5 eV of the Fermi level it is lowest (0.35) at +0.85 eV.", "The remaining notes are on the crystal's structure and ground state.", "Learned potentials relaxed some other structures of this formula and put them higher, and DFT didn't calculate them, so one may still be lower."]}, "run_times": {"this_property": ["Our DFT code, r²SCAN single point with density of states (12 atoms, 240 k-points, 1,440-point k-mesh for the density of states): 38 s on 16 vCPUs (AMD EPYC)."]}}